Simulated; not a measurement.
{"formula": "YZnSn", "space_group": "P6_3/mmc", "property": "relaxed structure and formation energy", "method": {"name": "r²SCAN", "program": "dft", "known_error": "On alloys and other crystals with few anions or none in our tests, it missed measured formation enthalpies by 0.05 eV per atom and volumes by 1.5% on average. Its competing phases and elements may have used one too. Put on one zero, their energies agreed within 0.13 meV per atom in nine of ten, but about one magnetic run in fifty ended in another state."}, "notes": ["A learned potential took the relaxation's first steps, and DFT finished it. No distortion of lower symmetry was looked for, except any that an order of spins or orbitals brings, so the crystal may be unstable against one.", "The values with spin–orbit coupling rest on a further run, with no atom moved. All the others leave it out.", "The hull is built from a list of measured and predicted phases of these elements, in the same method. Most of those were relaxed by a learned potential and then loosely by DFT, which in a few left the potential's cell as it was.", "In our tests the cohesive energies of 22 transition metals missed by 0.4 eV per atom on average, and a compound carries its elements' errors in proportion.", "The states at the Fermi level are averaged over about 0.1 eV.", "A label such as Y1 counts that element's sites, in the structure's order.", "r²SCAN puts grey tin, the reference for Sn, about 0.1 eV per atom too far below white tin, the metal (against the real difference in Mehl et al., arXiv:2010.07168). So a metal's formation energy can be about 0.1 eV too high for each Sn atom, as our fit to measured intermetallics also finds, with a wide scatter. That changes its energy above the hull only where elemental Sn is a competing phase."], "structure": {"cell": {"a": 4.454, "c": 16.166}, "sites": [["Y", "2a", 0, 0, 0], ["Y", "2b", 0, 0, 0.25], ["Zn", "4f", "1/3", "2/3", 0.1611], ["Sn", "4f", "1/3", "2/3", 0.6145]], "relaxed_in": "r²SCAN", "before_relaxation": {"source": "a calculated one from the Materials Project", "space_group": "P6_3/mmc", "cell": {"a": 4.453, "c": 16.182}, "sites": [["Y", "2a", 0, 0, 0], ["Y", "2b", 0, 0, 0.25], ["Zn", "4f", "1/3", "2/3", 0.1611], ["Sn", "4f", "1/3", "2/3", 0.6142]]}}, "values": {"formation_energy_eV_per_atom": -0.685, "energy_above_hull_meV_per_atom": 0, "cohesive_energy_eV_per_atom": 3.64, "band_gap_eV": 0.0, "states_at_fermi_level_per_eV_per_atom": 0.15, "unenhanced_sommerfeld_coefficient_mJ_per_K2_per_mol_of_atoms": 0.36, "density_g_per_cm3": 6.53, "volume_Å3_per_atom": 23.14, "magnetic_order": "none", "formation_energy_with_spin_orbit_eV_per_atom": -0.687, "band_gap_with_spin_orbit_eV": 0.0, "states_at_fermi_level_with_spin_orbit_per_eV_per_atom": 0.15, "dimensions_of_bonding": 3, "is_polar": false, "nearest_neighbours_Å": {"Zn–Sn": 2.68, "Y–Zn": 2.95, "Y–Sn": 3.17}, "neighbours": {"Y1": "6 Sn at 3.17 Å and 6 Zn at 3.66 Å", "Y2": "6 Zn at 2.95 Å and 6 Sn at 3.38 Å", "Zn": "3 Sn at 2.68 Å, 1 Zn at 2.87 Å and 6 Y (3 at 2.95 and 3 at 3.66 Å)", "Sn": "3 Zn at 2.68 Å and 6 Y (3 at 3.17 and 3 at 3.38 Å)"}, "lowest_mixture_of_other_formulas": [{"formula": "Y2Zn5Sn", "space_group": "Cmcm", "share_of_atoms": 0.533, "formation_energy_eV_per_atom": -0.502, "structure_is_by_analogy": true}, {"formula": "YSn", "space_group": "Cmcm", "share_of_atoms": 0.267, "formation_energy_eV_per_atom": -0.853, "structure_is_by_analogy": true}, {"formula": "YSn2", "space_group": "Cmcm", "share_of_atoms": 0.2, "formation_energy_eV_per_atom": -0.639, "structure_is_from": "the Materials Project"}], "energy_above_that_mixture_meV_per_atom": -63}, "notes_on_the_results": {"notes": ["The formation energy is relative to hcp Y (ferromagnetic in r²SCAN, unlike the real metal; the moments lower it by about 40 meV per atom), hcp Zn and grey Sn.", "Learned potentials relaxed some other structures of this formula and put them higher, and DFT didn't calculate them. The nearest is in space group P-6m2, and is estimated to lie about 85 meV per atom higher.", "The relaxed crystal is itself among the listed phases, one from the Materials Project, and the Materials Project or the COD lists a sample in its space group.", "No lower state came from starting with parallel spins.", "Its electrons could fill whole bands, but these overlap the next by at least 0.96 eV."]}, "run_times": {"relaxation_and_ground_state": ["r²SCAN single point, 5 runs (12 atoms): from 9 s (192 k-points, light settings) to 16 s (192 k-points, spin-polarised, light settings) on 4 vCPUs (AMD EPYC), summing to 68 s.", "r²SCAN relaxation (12 atoms, 243 k-points, 6 steps): 17 s on 16 vCPUs (Intel Xeon).", "r²SCAN single point with band energies (12 atoms, 243 k-points, bands at 90 k-points): 6 s on 16 vCPUs (AMD EPYC).", "r²SCAN single point with density of states (12 atoms, 98 k-points, 784-point k-mesh for the density of states): 17 s on 4 vCPUs (AMD EPYC).", "r²SCAN+SOC single point with density of states (12 atoms, 98 k-points, 784-point k-mesh for the density of states): 27 s on 16 vCPUs (AMD EPYC).", "Together these used 19 vCPU-minutes."]}}